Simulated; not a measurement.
{"formula": "Nb2Fe3Ru", "space_group": "P6_3/mmc", "property": "magnetic moments under pressure", "method": {"name": "r²SCAN, from cells of slightly less and more volume with the shape and atoms relaxed, at 0 K", "program": "dft", "known_error": "In our tests of r²SCAN on three strongly magnetic metals, the net moment's fall with pressure was within 12% of the measured one in two of them, but three times too small in YFe₂, and in 29 crystals whose d ln m/d ln V was 1 or more, another meta-GGA found no magnetic order in half, and typically differed by a factor of two in the rest."}, "notes": ["The remaining notes are on the crystal's structure and ground state.", "r²SCAN puts the magnetic metals Cr, Fe and Co too low in energy beside many of their compounds, so one that has been made can seem unstable, most of all where that element is among its competing phases.", "r²SCAN can give a metal moments that are too large, or that the real one lacks, and can choose the wrong order."], "structure": {"cell": {"a": 4.896, "c": 8.168}, "sites": [["Nb", "4f", "1/3", "2/3", 0.0579], ["Fe", "6h", 0.8281, 0.6562, 0.25], ["Ru", "2a", 0, 0, 0]], "relaxed_in": "r²SCAN", "starting_structure": "a calculated one from the Alexandria database"}, "values": {"log_moment_slope_with_log_volume": 1.46, "hydrostatic_bulk_modulus_GPa": 185}, "ground_state": {"method": "r²SCAN", "program": "dft", "energy_above_hull_meV_per_atom": 54, "magnetic_order": "antiferromagnetic"}, "notes_on_the_results": {"notes": ["With 2% less and more volume (steps of 0.02 in ln V), and the shape and atoms relaxed, in the same magnetic order, the pressure changes by +3.81 and −3.59 GPa, which is a bulk modulus of 185 GPa. Each 1% of volume changes a by 0.35% and c by 0.29%.", "The integral of the spin density's size, which is 1.53 μB per atom, changes by −3.11% when squeezed and by +2.73% when stretched, so d ln m/d ln V is 1.46."]}, "run_times": {"this_property": ["r²SCAN relaxation in a fixed cell, 5 runs (12 atoms, 600 k-points, spin-polarised): from 18 s (2 steps) to 88 s (3 steps) on 16 vCPUs, summing to 3.7 min."]}}